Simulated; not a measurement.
{"formula": "Hg2AsF6", "space_group": "C2/m", "property": "orbital make-up of the electronic states", "method": {"name": "r²SCAN+rVV10, with Löwdin's projections of the states", "program": "our DFT code", "known_error": "In our tests on 61 crystals, our DFT code and VASP agreed within 0.05 eV on a centre and 1 point on a share nine times in ten, but another choice of orbitals often changes a share by 10 to 60% of itself, and typically moves a centre by 0.1 eV, or by 0.3 for an early metal's d and 0.7 for a metal's p."}, "notes": ["Our DFT code projects the states on free atoms' orbitals, made orthogonal by Löwdin's method, and our own script averages over energy, so counts and shares are approximate.", "A shell's centre is the mean energy of the middle 80% of its filled states, over all its element's atoms, and its marks are the means around their 10% and 90% points. Its count includes its share of the bonds, so a formally empty shell has one too.", "What a shell has below the lowest energy that is counted, as in the 2s bands of N, O and F, is left out, so its count can be short.", "Energies are from the Fermi level, and states are counted down to −12 eV, or −17 for Hg 5d and As 4s. A shell may have gaps between its marks, so its centre is a mean and needn't be a level. Weight in a distant band can pull a mark far out, and the centre too.", "Densities of states are of both spins, and are converged to about 5%, except beside narrow peaks and in dips. Those at the Fermi level are averaged over about 0.1 eV, so beside a steep edge they take in its tail.", "These states are calculated without spin–orbit coupling, which would split Hg 5d."], "caution": "Some of these results are doubtful; see the notes after them.", "structure": {"cell": {"a": 5.244, "b": 9.751, "c": 5.564, "beta": 92.87}, "sites": [["Hg", "4g", 0, 0.2781, 0], ["As", "2c", 0, 0, 0.5], ["F", "4h", 0, 0.1784, 0.5], ["F", "4i", 0.1825, 0, 0.2463], ["F", "4i", 0.2771, 0, 0.6865]], "relaxed_in": "r²SCAN+rVV10", "starting_structure": "a calculated one from the Materials Project"}, "values": {"filled_shells": {"Hg 5d": {"electrons_per_atom": 10.0, "centre_eV": -5.9, "lower_mark_eV": -7.2, "upper_mark_eV": -4.9}, "As 4s": {"electrons_per_atom": 0.6, "centre_eV": -11.96, "lower_mark_eV": -12.0, "upper_mark_eV": -11.9}, "As 4p": {"electrons_per_atom": 0.9, "centre_eV": -8.19, "lower_mark_eV": -8.4, "upper_mark_eV": -7.1}, "F 2p": {"electrons_per_atom": 5.5, "centre_eV": -5.35, "lower_mark_eV": -8.1, "upper_mark_eV": -3.9}}, "states_at_the_fermi_level_per_eV_per_atom": 0.044, "mean_states_per_eV_per_atom_in_ranges_from_the_fermi_level": {"−1.5 to 0 eV": 0.056, "−0.3 to 0 eV": 0.045, "0 to 0.3 eV": 0.044, "0 to 1.5 eV": 0.042}, "shares_at_the_fermi_level_percent": {"F 2p": 5, "Hg 5d": 2, "As 4p": 1, "the rest": 92}, "states_at_the_fermi_level_per_eV_per_atom_of_its_element": {"Hg 5d": 0.005, "As 4s": 0.0, "As 4p": 0.002, "F 2p": 0.003}}, "ground_state": {"method": "r²SCAN+rVV10", "program": "our DFT code", "energy_above_hull_meV_per_atom": 1, "magnetic_order": "none"}, "notes_on_the_results": {"notes": ["Within 1.5 eV of the Fermi level the density of states, per eV and atom and averaged over about 0.1 eV, is highest (0.09) at the lower end of that range. Within 1.5 eV of the Fermi level it is lowest (0.040) at +0.75 eV.", "The rest of the states lies in shells that aren't named, such as most elements' outer s, or in no orbital, as between the atoms. At the Fermi level it is so large that the named shells are a poor description. Most metals' empty p shells aren't projected on, so their neighbours' counts and shares take in part of that weight.", "The remaining notes are on the crystal's structure and ground state.", "The crystal's relaxation began in space group P2_1/c with 36 atoms in the primitive cell, and ended within 0.03 Å of the higher symmetry of space group C2/m."]}, "run_times": {"this_property": ["Our DFT code, r²SCAN+rVV10 single point with density of states (9 atoms, 448 k-points, 2,352-point k-mesh for the density of states): 24 s on 16 vCPUs (AMD EPYC)."]}}